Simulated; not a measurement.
{"formula": "Ag2VO2(AsO4)", "space_group": "P-1", "property": "orbital make-up of the electronic states", "method": {"name": "r²SCAN, with Löwdin's projections of the states", "program": "our DFT code", "known_error": "In our tests on 61 crystals, our DFT code and VASP agreed within 0.05 eV on a centre and 1 point on a share nine times in ten, but another choice of orbitals often changes a share by 10 to 60% of itself, and typically moves a centre by 0.1 eV, or by 0.3 for an early metal's d and 0.7 for a metal's p."}, "notes": ["Our DFT code projects the states on free atoms' orbitals, made orthogonal by Löwdin's method, and our own script averages over energy, so counts and shares are approximate.", "A shell's centre is the mean energy of the middle 80% of its filled states, over all its element's atoms, and its marks are the means around their 10% and 90% points. Its count includes its share of the bonds, so a formally empty shell has one too.", "What a shell has below the lowest energy that is counted, as in the 2s bands of N, O and F, is left out, so its count can be short.", "Energies are from the valence-band top, and states are counted down to −12 eV, or −17 for As 4s. A shell may have gaps between its marks, so its centre is a mean and needn't be a level. Weight in a distant band can pull a mark far out, and the centre too.", "The shares of the highest filled and the lowest empty state are means over any states that are degenerate with them. Those within 0.3 eV can differ, since a flatter band nearby can outweigh that state.", "The rest of the states lies in shells that aren't named, such as most elements' outer s, or in no orbital, as between the atoms. Most metals' empty p shells aren't projected on, so their neighbours' counts and shares take in part of that weight.", "The remaining notes are on the crystal's structure and ground state.", "r²SCAN puts Cu's and Ag's filled d levels too high, so such a compound's gap is typically 0.8 to 1.5 eV too narrow, and can close."], "caution": "The crystal's structure or ground state is in some doubt; see the notes after the results.", "values": {"filled_shells": {"Ag 4d": {"electrons_per_atom": 9.8, "centre_eV": -1.7, "lower_mark_eV": -3.5, "upper_mark_eV": -0.6}, "V 3d": {"electrons_per_atom": 2.9, "centre_eV": -4.14, "lower_mark_eV": -6.0, "upper_mark_eV": -1.6}, "As 4s": {"electrons_per_atom": 0.5, "centre_eV": -9.59, "lower_mark_eV": -9.9, "upper_mark_eV": -7.5}, "As 4p": {"electrons_per_atom": 1.2, "centre_eV": -5.89, "lower_mark_eV": -6.7, "upper_mark_eV": -2.9}, "O 2p": {"electrons_per_atom": 4.9, "centre_eV": -3.57, "lower_mark_eV": -6.4, "upper_mark_eV": -1.2}}, "shares_within_0.3_eV_of_the_valence_band_top_percent": {"Ag 4d": 58, "O 2p": 33, "V 3d": 3, "As 4p": 1, "the rest": 5}, "shares_within_0.3_eV_of_the_conduction_band_bottom_percent": {"V 3d": 67, "O 2p": 16, "As 4s": 3, "Ag 4d": 1, "As 4p": 1, "the rest": 11}, "shares_of_the_highest_filled_state_percent": {"Ag 4d": 57, "O 2p": 36, "V 3d": 3, "the rest": 4}, "shares_of_the_lowest_empty_state_percent": {"V 3d": 66, "O 2p": 14, "As 4s": 4, "Ag 4d": 1, "As 4p": 1, "the rest": 13}}, "structure": {"cell": {"a": 6.424, "b": 6.376, "c": 7.098, "alpha": 92.69, "beta": 115.85, "gamma": 89.47}, "sites": [["Ag", "2i", 0.1098, 0.3851, 0.2106], ["Ag", "2i", 0.3136, 0.5956, 0.6514], ["V", "2i", 0.1196, 0.08, 0.7296], ["As", "2i", 0.3461, 0.8504, 0.1906], ["O", "2i", 0.0022, 0.7952, 0.4999], ["O", "2i", 0.1653, 0.9966, 0.2579], ["O", "2i", 0.2103, 0.2685, 0.9083], ["O", "2i", 0.2259, 0.8114, 0.926], ["O", "2i", 0.3963, 0.6191, 0.3075], ["O", "2i", 0.4075, 0.0053, 0.7201]], "relaxed_in": "r²SCAN", "starting_structure": "a calculated one from the Materials Project"}, "ground_state": {"method": "r²SCAN", "program": "our DFT code", "energy_above_hull_meV_per_atom": 1, "magnetic_order": "none"}, "notes_on_the_results": {"notes": ["The remaining notes are on the crystal's structure and ground state.", "The crystal's relaxation moved far from the starting structure."]}, "run_times": {"this_property": ["Our DFT code, r²SCAN single point with density of states (20 atoms, 80 k-points, 810-point k-mesh for the density of states): 60 s on 16 vCPUs (AMD EPYC)."]}}